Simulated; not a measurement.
{"formula": "Mg2B", "space_group": "R3m", "property": "optical response and colour of a metal", "method": {"name": "r²SCAN", "program": "dft", "known_error": "In our tests on 21 metals, its reflectance near 633 nm missed the measured one by 4 percentage points in the median, but by 19 to 28 in copper, TiN and AuAl₂, and in an earlier test by 38 in VN."}, "notes": ["The spectrum is that of independent particles, without local fields or spin–orbit coupling. The free electrons' damping isn't calculated, but taken as 0.1 eV. The transitions between bands are smeared by 0.1 eV, and their lifetimes, which would smooth peaks and dips, are left out.", "A reflectance is a flat surface's at normal incidence, and the colour is that of its mirror reflection in daylight. They and ε are means over polarisations. The film is free-standing and has that mean ε, and the sunlight is AM1.5G. The sphere is far smaller than the wavelength, and a value for a range is a mean over photon energy.", "The lowest plasmon is taken as the first energy at which ε₁ rises through zero with an ε₂ under 2, or under 5 if that zero is sharp. The strongest peak of energy loss can lie far higher."], "structure": {"cell": {"a": 3.143, "c": 33.3}, "sites": [["Mg", "3a", 0, 0, 0], ["Mg", "3a", 0, 0, 0.0989], ["Mg", "3a", 0, 0, 0.2548], ["Mg", "3a", 0, 0, 0.5108], ["B", "3a", 0, 0, 0.3828], ["B", "3a", 0, 0, 0.7162]], "relaxed_in": "r²SCAN", "starting_structure": "a calculated one from the Alexandria database"}, "values": {"unscreened_plasma_energy_of_free_electrons_eV": 6.02, "least_unscreened_plasma_energy_over_polarisations_eV": 5.18, "polarisation_of_plasmon_and_onset": "across c", "lowest_plasmon_eV": 5.16, "interband_onset_eV": null, "reflectance_percent": {"450 nm": 84, "550 nm": 84, "633 nm": 85, "650 nm": 85}, "permittivity_at_633_nm": {"ε1": -26, "ε2": 22}, "interband_ε2": {"0.5 eV": 166, "0.75 eV": 58, "1 eV": 27, "1.25 eV": 20, "1.5 eV": 17, "2 eV": 18, "3 eV": 4.0, "5 eV": 1.1}, "plasmonic_quality_−ε1/ε2_at_633_nm": 1.2, "colour_CIELAB": {"L*": 94, "a*": 0, "b*": 0, "C*": 0}, "sunlight_absorbed_by_an_opaque_piece_percent": 17, "daylight_through_a_10_nm_film_percent": 23, "width_of_hyperbolic_range_eV": 0.43, "absorption_of_a_small_sphere_in_water_um2_per_um3": {"400 to 700 nm": 10, "700 to 1350 nm": 2.5}, "mean_interband_ε2_from_800_to_2500_nm": 45}, "ground_state": {"method": "r²SCAN", "program": "dft", "energy_above_hull_meV_per_atom": 22, "magnetic_order": "none"}, "notes_on_the_results": {"notes": ["The free electrons' plasma energy is 6.02 eV (6.4 across c and 5.2 along c). The plasmon is given for light polarised across c, where the crystal conducts best. With the transitions between bands, the lowest plasmon lies at 5.16 eV, where that polarisation's ε₁ rises through zero and ε₂, with the free electrons' part, is 0.91. By axis, the lowest plasmons are: 5.16 eV across c and 6.55 eV (a zero at 1.41 eV is too damped) along c.", "Up to 8 eV, the mean ε₂ of the transitions between bands has local peaks of 30 at 1.8 eV and 6.0 at 6.7 eV. For light polarised across c, the ε₂ of the transitions between bands is already over 1 at 0.3 eV, the lowest energy that is looked at, so no onset is given. A clear window, in which it stays under 1 just above the plasmon, is looked for only where the plasmon lies under 5 eV.", "At 633 nm, by axis, ε is −22 + 7.0i across c and −32 + 51i along c. Depending on the polarisation, it reflects 89% across c and 78% along c, a contrast of 10 points by the unrounded values.", "Between 0.5 and 5 eV, a small sphere of it in water absorbs with its most prominent peak at 4.11 eV, where its cross-section for each volume is 222 μm² per μm³ and ε is −3.1 + 1.3i for the polarisation that absorbs most. The sphere's plasmon needs ε₁ near −3.5 and a small ε₂.", "From 5.47 eV to 5.90 eV the crystal is hyperbolic: ε₁ is negative for one polarisation and positive for another, and in both larger in size than ε₂. The loss matters least at 5.72 eV, where ε is 2.3 + 1.3i across c and −2.2 + 0.83i along c. Its lower end is set by the positive ε₁, and just beyond it ε is 0.95 + 0.98i across c. Its upper end is set by the positive ε₁, and just beyond it ε is 2.9 + 2.9i across c.", "The remaining notes are on the crystal's structure and ground state.", "The crystal's relaxation began in space group Cm with 6 atoms in the primitive cell, and ended within 0.03 Å of the higher symmetry of space group R3m."]}, "run_times": {"this_property": ["r²SCAN single point with independent-particle optics (6 atoms, 648 k-points, 30 empty bands): 14 min on 4 vCPUs (AMD EPYC)."]}}